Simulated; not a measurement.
{"fragment": "WOF3", "formula": "WOF3", "covered_by": "O*, 15 in the cell, or 12.1 a nm²", "face": "tetragonal WSi₂(112)", "about": "Part of a network of reactions for the thermal atomic layer deposition of WSi2 on itself. The slab was cut from the crystal at rev-vdW-DF2's lattice (a = 3.226, c = 7.858 Å), and is 8.4 Å thick, with its lowest 57% of atoms held and Si outermost. In rev-vdW-DF2 it had the lowest surface energy of 19 endings of 9 low-index faces that aren't polar, each in its smallest cell, at chemical potentials midway between those of the film's equilibria with its two neighbouring solids. In rev-vdW-DF2's tests of this slab with Cl, CO and an adatom, a finer k-mesh than the energies' moved an energy of adsorption by up to 0.005 eV (0.3%), a wider cell (where the site was the same) by 0.04 eV (2.4%), and more held layers by 0.09 eV (5.5%), where the percentages are of those energies' mean size. Its outer atoms shift off their symmetric places, in patterns that lie within 0.02 eV a cell of one another. The film is taken to be this form of the crystal, though it may grow in another, or be amorphous.", "method": "Plane-wave PAW DFT in our DFT code. rev-vdW-DF2 made the structures and vibrations, from starts that learned potentials proposed, and r²SCAN+rVV10, optB88-vdW and RPBE are single points on those structures. optB88-vdW is close kin to rev-vdW-DF2, so their agreement shows little. RPBE has no dispersion, so it binds large fragments too weakly, to the slab and to each other. A star marks what is adsorbed. Energies are electronic, with no zero-point energy unless they say so. PET-MAD ran with D3 dispersion. The slab is W24Si60, with its lowest 48 atoms held, in a cell of 1.24 nm² by 25 Å, with a dipole correction. Its k-mesh is 2×2 shifted for structures and 3×3 for energies, which are extrapolated from a Gaussian smearing of 0.2 eV. Each energy had a search for lower electronic states. rev-vdW-DF2's also tested for a magnet, and the other methods have spin only where it found one. In a bond or a structure the slab's atoms are marked (s) and the layer's (l), and z is from the slab's highest atom under the layer alone. Atoms count as bonded within 1.22 times the sum of their covalent radii plus 0.1 Å, and hollows of different stacking aren't told apart. Wavenumbers are with the slab held still, so by the reduced mass the stretch of a bond to one of its atoms is too low, by up to about half where that atom is much the lighter. The layer is held still too, so the stretch of a heavy atom's bond to one of its light atoms can be several times too low. The layer's copies are spectators, and whatever the equation names is added to them. Every structure has that same count, which stay whole on the slab but are arranged anew, and its energy is taken against the layer alone, as its own search arranged it, which needn't be the lowest way. What is added can squeeze the spectators into the rest of a small cell, which can cost more than on a wide face at this coverage. Only a metal atom that is added, bare or in a complex, may bond to spectators, and not if one of its ligands is their like. Any other bond to one counts as another species, and so as another step. Whether such a layer would form, or last at a process's temperature, isn't tested here.", "the_layer_alone_in_rev-vdW-DF2": {"copies_by_their_bonds": {"O to 2 Si": 9, "O to 2 Si and 1 W": 6}, "copies_under_a_slab_atom": 3, "it_rebuilds_the_face": "It moves atoms of the slab by up to about 1.4 Å."}, "known_errors": ["Against 9 binding energies of H, O and small molecules on Ru, Rh and Ir, derived from measurements, the mean absolute error was 0.33 eV (29% of the mean size) in rev-vdW-DF2, 0.49 (43%) in r²SCAN+rVV10, 0.33 (29%) in optB88-vdW and 0.29 (25%) in RPBE. In rev-vdW-DF2, all of them were too strong. RPBE's error is mostly that of NH₃ and two alkanes, which it binds too weakly or not at all. In rev-vdW-DF2, 7 differences between them of over 0.2 eV (0.61 on average) were 25% off, and 100% had the right sign. So rev-vdW-DF2 missed our pass mark (0.2 eV and 25%, with differences under 50% off and 85% right in sign). Trends between faces are barely tested. No measured case had a halogen, a precursor or a large ligand, or was on Mo or a compound.", "In all 26 whole reactions that were checked against tabulated enthalpies (of metal halides, carbonyls and RuO₄), all four methods put the way from the gaseous precursor to the film too far uphill, by a mean 1.6 to 1.9 eV a molecule (47% to 57% of the mean size). Their spread doesn't show this error, and how it's shared among the steps is unknown.", "That check is of clean faces. Among spectators only two values were checked, water's binding among O on Ru and CO's barrier to burning among O on Rh (with 0.44 of a layer, against the measured 0.5), and the mean absolute error was 0.18 eV (20% of the mean size) in rev-vdW-DF2, 0.33 (37%) in r²SCAN+rVV10, 0.18 (21%) in optB88-vdW and 0.27 (30%) in RPBE. These are too few for a pass.", "A lower arrangement may exist. A fragment that is no step's reactant has seldom had such a start.", "Of 161 random states and tops on covered faces, a search twice as long from another seed found one lower by over 0.1 eV for 29 (18%), by 1.12 eV at most, and only a higher one for 25. It found one for 1 of the 2 that had none.", "In 14 random cases with no spin in the narrower cells, VASP's r²SCAN+rVV10 gave the saddles' heights over their two ends within 0.008 eV of this program's on average (1.0% of their mean size), and 0.04 eV at worst."], "search": "The learned potential PET-MAD relaxed 124 starts, and then 64 changes to the lowest. Some were set aside, as it bonded to a spectator (44 starts); one of the slab's atoms left its site (15 starts); it broke up (7 starts); two spectators came within bonding distance (1 start). Another learned potential relaxed the lowest again. DFT relaxed 2 of the proposed structures.", "reaction": "WOF3(g) → WOF3*", "its_energy_eV": {"covered": {"rev-vdW-DF2": -1.74, "r²SCAN+rVV10": -2.41, "optB88-vdW": -1.85, "RPBE": -0.26, "range": "2.15 eV, 137% of their mean size (0.67 eV without RPBE)", "signs": "agree"}, "clean": {"rev-vdW-DF2": -3.36, "r²SCAN+rVV10": -3.66, "optB88-vdW": -3.38, "RPBE": -2.21}}, "rise_from_the_clean_face_eV": {"rev-vdW-DF2": 1.61, "r²SCAN+rVV10": 1.25, "optB88-vdW": 1.53, "RPBE": 1.95, "range": "0.70 eV, 44% of their mean size (0.36 eV without RPBE)", "signs": "agree"}, "in_rev-vdW-DF2": {"bonded": "W to 2 Si and 1 W; F to 1 Si; O to 1 Si", "bonded_on_the_clean_face": "W to 2 Si and 1 W; F to 1 Si; O to 1 Si", "bonds_to_the_slab_Å": {"W1–Si(s)": [2.39, 2.94], "W1–W(s)": [3.39], "F3–Si(s)": [1.73], "O5–Si(s)": [1.73]}, "own_bonds_Å": {"W1–F2": 1.88, "W1–F3": 2.3, "W1–F4": 1.86, "W1–O5": 1.84}, "bader_charge_e": -1.24, "bader_charges_e": {"W1": 2.02, "F2": -0.62, "F3": -0.84, "F4": -0.59, "O5": -1.2}, "work_function_eV": {"the_layer_alone": 5.66, "with_it": 5.82}, "to_the_nearest_spectators_Å": ["O5–O(l) 2.60", "O5–O(l) 2.63", "F4–O(l) 2.73"], "structure_Å": "W1 0.00 0.00 0.95; F2 -1.75 -0.45 1.46; F3 2.27 0.40 1.02; F4 0.79 -1.34 1.98; O5 -0.23 1.75 1.48; W(s) 0.81 -1.71 -1.86; Si(s) 0.10 0.71 -1.33; Si(s) -1.11 2.65 0.30; Si(s) 3.47 -0.19 -0.07; O(l) -2.40 3.16 1.22; O(l) -0.08 3.83 -0.12; O(l) 1.44 -3.71 0.80"}, "doubts": ["Some of these results are doubtful; see the notes after them."], "notes_on_the_results": {"doubts": ["WOF3*, with the layer, moves an atom of the slab by about 1.55 Å, so it doesn't simply lie on the face as that was cut.", "In rev-vdW-DF2 2 of 5 starts of WOF3* on the clean face didn't stay as they were. The lowest of those became WOF2* + F*, 0.30 eV below the given state, which may be short-lived."]}, "run_times": ["a search for a fragment's layers with the learned potential PET-MAD (113 atoms): 4,256 s on 16 vCPUs (AMD EPYC).", "anneals by molecular dynamics, and relaxations with a learned potential, and not DFT (99 atoms): 131 s on one shared H100.", "relaxations with a learned potential, and not DFT, 2 runs (99 to 104 atoms): 2 s each on one shared H100.", "rev-vdW-DF2 relaxation of a slab in our DFT code, 5 runs (99 to 104 atoms): 55 to 165 s each on 16 vCPUs (AMD EPYC).", "rev-vdW-DF2 single point on a slab in our DFT code, with a search for lower electronic states, 3 runs (99 to 104 atoms): 31 to 435 s each on 16 vCPUs (AMD EPYC, Intel Xeon).", "a search for a fragment's poses with the learned potential PET-MAD (89 atoms): 938 s on 16 vCPUs (AMD EPYC).", "a search for a fragment's poses among spectators with the learned potential PET-MAD (104 atoms): 820 s on 16 vCPUs (AMD EPYC).", "r²SCAN+rVV10 single point on a slab in our DFT code, with a search for lower electronic states, 2 runs (99 to 104 atoms): 160 to 256 s each on 16 vCPUs (AMD EPYC, Intel Xeon).", "optB88-vdW single point on a slab in our DFT code, with a search for lower electronic states, 2 runs (99 to 104 atoms): 53 to 129 s each on 16 vCPUs (AMD EPYC, Intel Xeon).", "RPBE single point on a slab in our DFT code, with a search for lower electronic states, 2 runs (99 to 104 atoms): 61 to 71 s each on 16 vCPUs (AMD EPYC, Intel Xeon).", "rev-vdW-DF2 force constants of an adsorbate by finite differences in our DFT code (104 atoms): 533 s on 16 vCPUs (Intel Xeon)."]}